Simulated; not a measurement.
{"formula": "TiCuP", "space_group": "Pnma", "property": "orbital make-up of the electronic states", "method": {"name": "r²SCAN, with Löwdin's projections of the states", "program": "our DFT code", "known_error": "In our tests on 61 crystals, our DFT code and VASP agreed within 0.05 eV on a centre and 1 point on a share nine times in ten, but another choice of orbitals often changes a share by 10 to 60% of itself, and typically moves a centre by 0.1 eV, or by 0.3 for an early metal's d and 0.7 for a metal's p."}, "notes": ["Our DFT code projects the states on free atoms' orbitals, made orthogonal by Löwdin's method, and our own script averages over energy, so counts and shares are approximate.", "A shell's centre is the mean energy of the middle 80% of its filled states, over all its element's atoms, and its marks are the means around their 10% and 90% points. Its count includes its share of the bonds, so a formally empty shell has one too.", "Energies are from the Fermi level, and states are counted down to −12 eV, or −17 for Ti 3d and P 3p. A shell may have gaps between its marks, so its centre is a mean and needn't be a level. Weight in a distant band can pull a mark far out, and the centre too.", "Densities of states are of both spins, and are converged to about 5%, except beside narrow peaks and in dips. Those at the Fermi level are averaged over about 0.1 eV, so beside a steep edge they take in its tail.", "The rest of the states lies in shells that aren't named, such as most elements' outer s, or in no orbital, as between the atoms. Most metals' empty p shells aren't projected on, so their neighbours' counts and shares take in part of that weight."], "structure": {"cell": {"a": 6.088, "b": 3.526, "c": 7.29}, "sites": [["Ti", "4c", 0.0301, 0.25, 0.163], ["Cu", "4c", 0.1393, 0.25, 0.5626], ["P", "4c", 0.2642, 0.25, 0.8655]], "relaxed_in": "r²SCAN", "starting_structure": "a calculated one from the Alexandria database"}, "values": {"filled_shells": {"Ti 3d": {"electrons_per_atom": 3.1, "centre_eV": -2.37, "lower_mark_eV": -6.8, "upper_mark_eV": -0.4}, "Cu 3d": {"electrons_per_atom": 9.6, "centre_eV": -4.39, "lower_mark_eV": -5.9, "upper_mark_eV": -2.8}, "P 3p": {"electrons_per_atom": 4.0, "centre_eV": -5.24, "lower_mark_eV": -7.6, "upper_mark_eV": -2.3}}, "states_at_the_fermi_level_per_eV_per_atom": 0.22, "mean_states_per_eV_per_atom_in_ranges_from_the_fermi_level": {"−1.5 to 0 eV": 0.45, "−0.3 to 0 eV": 0.28, "0 to 0.3 eV": 0.44, "0 to 1.5 eV": 0.65}, "shares_at_the_fermi_level_percent": {"Ti 3d": 75, "P 3p": 9, "Cu 3d": 7, "the rest": 9}, "states_at_the_fermi_level_per_eV_per_atom_of_its_element": {"Ti 3d": 0.51, "Cu 3d": 0.05, "P 3p": 0.058}}, "ground_state": {"method": "r²SCAN", "program": "our DFT code", "energy_above_hull_meV_per_atom": 82, "magnetic_order": "none"}, "notes_on_the_results": {"notes": ["Within 1.5 eV of the Fermi level the density of states, per eV and atom and averaged over about 0.1 eV, is highest (0.99) at +0.65 eV. Within 1.5 eV of the Fermi level it is lowest (0.061) at the lower end of that range."]}, "run_times": {"this_property": ["Our DFT code, r²SCAN single point with density of states (12 atoms, 300 k-points, 1,881-point k-mesh for the density of states): 30 s on 16 vCPUs (AMD EPYC)."]}}